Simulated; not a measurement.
{"formula": "Sr2VCl6", "space_group": "P2_1/c", "property": "refractive index and optical absorption", "method": {"name": "r²SCAN+U+rVV10 by independent particles, moved to HSE06's gap, without excitons, local fields, phonons or spin–orbit coupling", "program": "dft", "known_error": "We have no test on magnets, and in our tests on 54 other crystals with direct gaps over 1.2 eV, it missed the refractive index measured below the gap by 3% on average."}, "notes": ["In a magnet one shift for all transitions is crude, and those within an ion's own shell, which colour many such crystals, are missing.", "The onsets share the error of HSE06's gap. In our tests on 44 magnetic insulators of 3d metals, HSE06 missed the measured gap, mostly an edge of absorption, by 0.7 eV on average, and was usually too wide.", "Coordinates of k are in the reciprocal axes of the conventional cell.", "The remaining notes are on the crystal's structure and ground state.", "In our tests on five chlorides and bromides, the gap in r²SCAN with a U was up to 1.5 eV too narrow.", "r²SCAN+U+rVV10 can choose the wrong magnetic order, or give one to a crystal that really has none."], "caution": "The crystal's structure or ground state is in some doubt; see the notes after the results.", "values": {"refractive_index_at_long_wavelengths": 1.77, "electronic_permittivity": 3.14, "refractive_index_at_589_nm": 1.79, "refractive_index_at_589_nm_by_polarisation": {"at 25° from a": 1.79, "at 59° from c": 1.8, "along b": 1.8}, "birefringence_at_long_wavelengths": 0.017, "birefringence_at_589_nm": 0.018, "abbe_number": 47, "onset_of_direct_absorption_at_1_per_μm_eV": 4.69, "onset_above_band_gap_eV": 0.28, "onset_of_direct_absorption_at_10_per_μm_eV": 6.99, "direct_absorption_at_589_nm_per_μm": 0, "efficiency_of_an_ideal_solar_cell_0.5_μm_thick_by_direct_absorption_percent": 0.0}, "structure": {"cell": {"a": 6.415, "b": 7.493, "c": 11.127, "beta": 123.93}, "sites": [["Sr", "4e", 0.2844, 0.1082, 0.7454], ["V", "2a", 0, 0, 0], ["Cl", "4e", 0.144, 0.0273, 0.2558], ["Cl", "4e", 0.212, 0.7015, 0.0547], ["Cl", "4e", 0.378, 0.1675, 0.0543]], "relaxed_in": "r²SCAN+U+rVV10 (U = 1 eV on V)", "starting_structure": "a calculated one from the Alexandria database"}, "ground_state": {"method": "r²SCAN+U+rVV10", "program": "dft", "energy_above_hull_meV_per_atom": 0, "magnetic_order": "ferromagnetic", "kind_of_order_is_decided_in_this_method": false}, "notes_on_the_results": {"notes": ["Every transition is moved up by 1.08 eV, which makes the least direct gap 4.45 eV, as in HSE06. The band gap in HSE06 is 4.41 eV, and without phonons nothing is absorbed between the two.", "The transition across r²SCAN+U+rVV10's least direct gap, at the zone-boundary point k = (0.5, 0.5, −0.5), is forbidden or nearly so: its Kane energy 2|p|²/m is under 0.01 eV. The first transition at that point whose mean Kane energy is 1 eV or more lies 2.72 eV higher.", "Some polarisation reaches 1 per μm at 4.59 eV, and at 4.75 eV all of them do, a spread of 0.16 eV. The first polarisation lies along b and the last at 27° from a, 90° apart.", "Up to 11 eV, the mean ε₂, smoothed by 0.1 eV, has a peak of 5.9 at 9.5 eV.", "The remaining notes are on the crystal's structure and ground state.", "The magnetic order is undecided, since the lowest states are too close to rank with confidence.", "The gap depends on the order: in r²SCAN+U+rVV10 and on the same k-points, another state, with opposed spins and no net moment, has a gap that is 0.12 eV wider."]}, "run_times": {"this_property": ["HSE06 single point with band energies (18 atoms, 12 k-points, bands at 8 k-points, spin-polarised): 30 s on 16 vCPUs (AMD EPYC).", "r²SCAN+U+rVV10 single point with independent-particle optics (18 atoms, 96 k-points, 48-point k-mesh for the optics, 189 bands, k·p interpolation between the k-points, spin-polarised): 1.9 min on 16 vCPUs (Intel Xeon).", "r²SCAN+U+rVV10 single point with independent-particle optics (18 atoms, 96 k-points, 1 k-point for the optics, 66 empty bands, spin-polarised): 42 s on 16 vCPUs (AMD EPYC).", "Together these used 49 vCPU-minutes."]}}